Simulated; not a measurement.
{"formula": "Sc6CrS8", "space_group": "I4/mmm", "property": "Bader charges", "method": {"name": "r²SCAN, with Bader's analysis of the density", "program": "our DFT code", "known_error": "In our tests on over 100 crystals, our DFT code's and VASP's mean charges of an element differed by 0.01 e in the median, and by about 0.3 e at most, in perchlorates, where our DFT code's match a calculation with all the electrons."}, "notes": ["Sites are numbered by element in the order of the structure's list, and are given only where an element's atoms differ by 0.05 e or more.", "A Bader charge is not an oxidation state: in a salt it's usually smaller, and in an alloy it also counts how the atoms share the space.", "Our own script averages the atoms' charges, and gives any maximum of the density on a bond between two like atoms of a non-metal or metalloid to those atoms.", "Electrons between the atoms, as in an electride, count as an atom's unless the density has a maximum there.", "The remaining notes are on the crystal's structure and ground state.", "Without a U, r²SCAN can turn an insulating sulfide or selenide with moments into a metal, as r²SCAN did GaV₄S₈ in our tests, though most such metals had no gap in HSE06 either.", "r²SCAN can give a metal moments that are too large, or that the real one lacks, and can choose the wrong order.", "r²SCAN puts the magnetic metals Cr, Fe and Co too low in energy beside many of their compounds, so this crystal's energy above the hull may be too high."], "structure": {"cell": {"a": 7.304, "c": 10.435}, "sites": [["Sc", "4c", 0, 0.5, 0], ["Sc", "8f", 0.25, 0.25, 0.25], ["Cr", "2a", 0, 0, 0], ["S", "4d", 0, 0.5, 0.25], ["S", "4e", 0, 0, 0.2592], ["S", "8h", 0.2401, 0.2401, 0]], "relaxed_in": "r²SCAN", "starting_structure": "a calculated one from the Alexandria database"}, "values": {"mean_charges_e": {"Sc": 1.72, "Cr": 1.22, "S": -1.44}, "charges_of_unlike_sites_e": {"S1": -1.59, "S2": -1.4, "S3": -1.38}, "mean_basin_volumes_Å3": {"Sc": 10.5, "Cr": 11.0, "S": 25.5}}, "ground_state": {"method": "r²SCAN", "program": "our DFT code", "energy_above_hull_meV_per_atom": 68, "magnetic_order": "ferromagnetic", "kind_of_order_is_decided_in_this_method": false}, "notes_on_the_results": {"notes": ["The remaining notes are on the crystal's structure and ground state.", "The crystal's relaxation began in space group Fm-3m with 15 atoms in the primitive cell, and didn't keep that symmetry."]}, "run_times": {"this_property": ["Our DFT code, r²SCAN single point with Bader charges (15 atoms, 7×7×7 k-mesh, spin-polarised): 32 s on 16 vCPUs (AMD EPYC)."]}}